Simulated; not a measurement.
{"formula": "Pd2AgSn", "space_group": "Fm-3m", "property": "orbital make-up of the electronic states", "method": {"name": "r²SCAN, with Löwdin's projections of the states", "program": "our DFT code", "known_error": "In our tests on 61 crystals, our DFT code and VASP agreed within 0.05 eV on a centre and 1 point on a share nine times in ten, but another choice of orbitals often changes a share by 10 to 60% of itself, and typically moves a centre by 0.1 eV, or by 0.3 for an early metal's d and 0.7 for a metal's p."}, "notes": ["Our DFT code projects the states on free atoms' orbitals, made orthogonal by Löwdin's method, and our own script averages over energy, so counts and shares are approximate.", "A shell's centre is the mean energy of the middle 80% of its filled states, over all its element's atoms, and its marks are the means around their 10% and 90% points. Its count includes its share of the bonds, so a formally empty shell has one too.", "Energies are from the Fermi level, and states are counted down to −12 eV, or −17 for Sn 5s and Sn 5p. A shell may have gaps between its marks, so its centre is a mean and needn't be a level. Weight in a distant band can pull a mark far out, and the centre too.", "Densities of states are of both spins, and are converged to about 5%, except beside narrow peaks and in dips. Those at the Fermi level are averaged over about 0.1 eV, so beside a steep edge they take in its tail.", "The rest of the states lies in shells that aren't named, such as most elements' outer s, or in no orbital, as between the atoms. Most metals' empty p shells aren't projected on, so their neighbours' counts and shares take in part of that weight.", "These states are calculated without spin–orbit coupling, which would split Sn 5p."], "values": {"filled_shells": {"Pd 4d": {"electrons_per_atom": 9.4, "centre_eV": -3.07, "lower_mark_eV": -5.2, "upper_mark_eV": -1.7}, "Ag 4d": {"electrons_per_atom": 9.8, "centre_eV": -4.87, "lower_mark_eV": -5.8, "upper_mark_eV": -2.7}, "Sn 5s": {"electrons_per_atom": 1.4, "centre_eV": -8.2, "lower_mark_eV": -9.5, "upper_mark_eV": -2.6}, "Sn 5p": {"electrons_per_atom": 2.8, "centre_eV": -3.82, "lower_mark_eV": -6.2, "upper_mark_eV": -0.5}}, "states_at_the_fermi_level_per_eV_per_atom": 0.36, "mean_states_per_eV_per_atom_in_ranges_from_the_fermi_level": {"−1.5 to 0 eV": 0.36, "−0.3 to 0 eV": 0.38, "0 to 0.3 eV": 0.35, "0 to 1.5 eV": 0.31}, "shares_at_the_fermi_level_percent": {"Pd 4d": 37, "Sn 5p": 36, "Sn 5s": 6, "Ag 4d": 4, "the rest": 17}, "states_at_the_fermi_level_per_eV_per_atom_of_its_element": {"Pd 4d": 0.26, "Ag 4d": 0.063, "Sn 5s": 0.085, "Sn 5p": 0.52}}, "structure": {"cell": {"a": 6.442}, "sites": [["Pd", "8c", 0.25, 0.25, 0.25], ["Ag", "4a", 0, 0, 0], ["Sn", "4b", 0.5, 0.5, 0.5]], "relaxed_in": "r²SCAN", "starting_structure": "a calculated one from the Alexandria database"}, "ground_state": {"method": "r²SCAN", "program": "our DFT code", "energy_above_hull_meV_per_atom": 18, "magnetic_order": "none"}, "notes_on_the_results": {"notes": ["Within 1.5 eV of the Fermi level the density of states, per eV and atom and averaged over about 0.1 eV, is highest (0.57) at −0.80 eV. It stays above half of that from −0.97 to +1.23 eV. Within 1.5 eV of the Fermi level it is lowest (0.19) at −1.15 eV."]}, "run_times": {"this_property": ["Our DFT code, r²SCAN single point with density of states (4 atoms, 10×10×10 k-mesh, 18×18×18 k-mesh for the density of states): 14 s on 4 vCPUs (AMD EPYC)."]}}